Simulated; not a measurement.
{"formula": "CaZnPI", "space_group": "R-3m", "property": "one free layer's structure and bands, and the energy to peel it off the crystal", "method": {"name": "r²SCAN+rVV10, with HSE06 for the gap that is marked so", "program": "dft", "known_error": "In our tests its exfoliation energies lay within the wide scatter of measurements for three crystals and 35% under the one measurement for a fourth, the gaps of 11 monolayers were on average a fifth narrower than tunnelling spectra give on a substrate (which itself narrows them), and the ionisation energies of three dichalcogenides were within 0.15 eV of the usual values on a substrate, so that with the narrow gaps their affinities came out 0.4 to 0.6 eV too large, while wide-gap BN's ionisation energy was 1.5 eV too small. Those tests were all without HSE06."}, "notes": ["The layer's other figures leave out spin–orbit coupling.", "The shortest contact between the crystal's layers is I–I.", "The layer was relaxed with about 14 Å of vacuum between its images, keeping its symmetry, and wasn't tested for distortions or unstable vibrations. Its cell is converged to about 0.3% by its stress, with any steps made between relaxations in fixed cells.", "The space group and the ground state are the bulk crystal's, as are the sizes of the errors in the later notes, though their warnings about the method hold for the layer too.", "The remaining notes are on the crystal's structure and ground state.", "The gap in r²SCAN+rVV10 is typically 20 to 30% too narrow, by our tests."], "caution": "Some of these results are doubtful; see the notes after them.", "values": {"exfoliation_energy_meV_per_Å2": 13.8, "exfoliation_energy_meV_per_atom": 25, "exfoliation_energy_from_a_better_stacking_meV_per_Å2": 14.1, "layer_band_gap_eV": 1.41, "layer_gap_is_direct": true, "layer_valence_top_at": "Γ", "layer_conduction_bottom_at": "Γ", "layer_band_gap_hse06_eV": 1.96, "layer_band_gap_with_spin_orbit_eV": 1.33, "layer_ionisation_energy_eV": 5.82, "layer_electron_affinity_eV": 4.42, "layer_magnetic_order": "none", "layer_thickness_between_outermost_nuclei_Å": 10.56, "layer_strain_when_freed_percent": 0.0, "layer_spacing_in_the_crystal_Å": 14.07, "shortest_contact_between_layers_Å": 4.24}, "structure": {"free_layer": {"layer_group_in_its_standard_setting": "p-3m1", "cell": {"a": 4.109, "b": 4.109, "gamma": 120.0}, "columns": ["element", "x", "y", "height_Å"], "atoms": [["Ca", 0.0, 0.0, -3.346], ["Ca", 0.0, 0.0, 3.346], ["Zn", 0.3333, 0.6667, -0.898], ["Zn", 0.6667, 0.3333, 0.898], ["P", 0.6667, 0.3333, -1.589], ["P", 0.3333, 0.6667, 1.589], ["I", 0.3333, 0.6667, -5.278], ["I", 0.6667, 0.3333, 5.278]], "relaxed_in": "r²SCAN+rVV10"}, "bulk_crystal": {"cell": {"a": 4.109, "c": 42.222}, "sites": [["Ca", "6c", 0, 0, 0.0792], ["Zn", "6c", 0, 0, 0.3121], ["P", "6c", 0, 0, 0.371], ["I", "6c", 0, 0, 0.2083]], "relaxed_in": "r²SCAN+rVV10", "starting_structure": "a calculated one from the Alexandria database"}}, "ground_state": {"method": "r²SCAN+rVV10", "program": "dft", "energy_above_hull_meV_per_atom": 38, "magnetic_order": "none"}, "notes_on_the_results": {"notes": ["By an estimate from runs of rigid layers, the crystal would gain 0.3 meV/Å² by sliding its layers to another stacking.", "Where the edges lie is less sure than the gap, since other valleys may come close.", "In HSE06, by the DFT code, at the same positions and without spin–orbit coupling, the layer's gap is 1.96 eV, direct or nearly so. The crystal's gap in HSE06 is 1.95 eV.", "In the DFT code's r²SCAN+rVV10, the layer's gap is 1.33 eV with spin–orbit coupling and 1.41 eV without."]}, "run_times": {"this_property": ["r²SCAN+rVV10 single point, 6 runs (8 atoms): from 7 s to 24 s (both of those: 72 k-points) on 4 vCPUs (Intel Xeon), summing to 74 s.", "r²SCAN+rVV10 relaxation in a fixed cell, 2 runs (8 atoms, 36 k-points, cell with vacuum): 11 s (2 steps) and 16 s (5 steps) on 4 vCPUs (Intel Xeon).", "r²SCAN+rVV10 single point with band energies, 4 runs (8 atoms, 36 k-points, cell with vacuum): from 12 s (bands at 9 k-points) to 32 s (bands at 32 k-points) on 4 vCPUs (Intel Xeon), summing to 78 s.", "HSE06 single point with band energies, 2 runs (8 atoms): 30 s (98 k-points, bands at 1 k-point, cell with vacuum) and 47 s (100 k-points, bands at 2 k-points) on 16 vCPUs (Intel Xeon).", "r²SCAN+rVV10+SOC single point with band energies (8 atoms, 25 k-points, bands at 9 k-points, cell with vacuum): 8 s on 16 vCPUs (AMD EPYC).", "Together these used 35 vCPU-minutes."]}}